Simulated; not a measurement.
{"material": "AlN with Ca on 8.33% of the cation sites and Ti on 8.33% of the cation sites, as a (0001) film at -1% biaxial strain", "series": ["AlN with 4 X on cation sites and 4 Ti on cation sites, in a cell of 48 formula units, as a film at -1% strain: the element X changes", "AlN with 4 Ca on cation sites and 4 Ti on cation sites, in a cell of 48 formula units, as a film: the strain changes", "AlN with 4 Ca on cation sites and 4 X on cation sites, in a cell of 48 formula units, as a film at -1% strain: the element X changes", "AlN with n Ca on cation sites and n Ti on cation sites, in a cell of 48 formula units, as a film at -1% strain: the number n changes"], "method": "Plane-wave PAW DFT in our DFT code, with static nuclei, in a neutral periodic cell of 48 formula units, Al40Ca4Ti4N48. Structures were searched with the learned potential PET-MAD, which also proposed the steps, and relaxed on r²SCAN+rVV10's forces at the k-point (¼, ¼, ¼). Values in r²SCAN, PBEsol and LDA are each relaxed again in that functional, on its own lattice, and HSE06's are single points on the r²SCAN+rVV10 structures. Energies, gaps and charges are taken on four k-points that include Γ, after a search for lower electronic states, which also tries spin in the main method, and in the others if the gap is narrow. A gap is between the last filled and the first empty level there, a defect's included. The smooth cutoff is centred at 570 eV, or 510 eV in HSE06. The film is a bulk cell with no surfaces, whose plane is held at this strain from the same composition's stress-free wurtzite phase (positive is tensile). Its height is free. The cations are in one fixed quasi-random arrangement. Coordinations are Hoppe's effective ones, with their weighted bond lengths. The layered structure is the wurtzite's own cell, relaxed with each column's mean buckling held at zero, so it needn't be a minimum. Two cells' levels are lined up by the mean electrostatic potential at their N atoms. There is no vibrational, surface or interface energy.", "known_errors": ["The checks against measurements give mean differences, for r²SCAN+rVV10 unless another method is named. Our marks were set beforehand. A value's is in brackets, and changes between compositions or stresses have to be within 50% of their size, with 80% going the right way.", "The lattice constant a, against AlScN and GaScN films: 0.8% off on 13 values (mark 1%); the changes are 31% off; 9 of 9 go the right way. This met our marks.", "The ratio c/a, against AlScN, AlBN, GaScN and ZnMgO films: 0.9% off on 20 values (mark 1.5%); the changes are 33% off; 12 of 12 go the right way. This met our marks.", "The HSE06 gap, against AlScN, AlBN, AlYN and ZnMgO films: 12% off on 13 values (mark 10%); the changes are 39% off; 7 of 8 go the right way. This missed our marks.", "The dopant's share past which rock salt is lower than wurtzite, against where it first appears in films: 33% off on 4 values (mark 25%). This missed our marks. It's 49% against 35 to 40% in AlScN, 37% against 58% in ZnMgO, and 19% against 30% in AlCrN.", "Other dopants weren't checked, nor the effects of vacancies or strain.", "VASP's r²SCAN+rVV10 differs by 1% on 7 energies (of 339 meV per formula unit on average).", "In undoped crystals, on 33 energies (of 350 meV per formula unit on average), the differences from the RPA are 3% for r²SCAN+rVV10, 5% for r²SCAN, 9% for PBEsol, 6% for LDA and 4% for HSE06.", "A doped cell's stress-free phases are searched twice, the second time harder. So a lower form may remain.", "Another quasi-random arrangement of the dopants changed 36 energies between phases by 5% on average, and 27 meV per formula unit at most."], "energy_over_the_wurtzite_phase_meV_per_formula_unit": {"layered hexagonal (held flat)": {"r²SCAN+rVV10": 442.8, "r²SCAN": 447.5, "PBEsol": 396.1, "LDA": 401.1, "HSE06": 438.8, "methods_agree_on_the_sign": "yes"}}, "lowest_of_these": {"r²SCAN+rVV10": "wurtzite", "r²SCAN": "wurtzite", "PBEsol": "wurtzite", "LDA": "wurtzite", "HSE06": "wurtzite"}, "changes": {"from": "AlN with Ca on 8.33% of the cation sites and Ti on 8.33% of the cation sites, as a (0001) film at 0% biaxial strain", "the layered hexagonal (held flat) phase's energy over the wurtzite phase's, in meV per formula unit": {"r²SCAN+rVV10": 76.1, "r²SCAN": 74.4, "PBEsol": 74.1, "LDA": 77.5, "HSE06": 74.8, "methods_agree_on_the_sign": "yes"}, "the wurtzite phase's gap, in eV": {"r²SCAN+rVV10": 0.0, "r²SCAN": 0.0, "PBEsol": -0.01, "LDA": 0.0, "HSE06": -0.01, "methods_agree_on_the_sign": "too close to tell"}, "the wurtzite phase's last filled and first empty levels, in eV": {"HSE06": [-0.01, -0.02]}}, "phases": {"wurtzite": {"search": "PET-MAD relaxed 17 starts, of which 17 kept this phase, and r²SCAN+rVV10 refined 1.", "r²SCAN+rVV10": {"a_A": 3.148, "c_A": 5.059, "c_over_a": 1.607, "mean_u": 0.3821, "least_and_most_buckling_of_a_column_A": [0.33, 0.69], "volume_per_cation_site_A3": 21.71, "by_element": {"Al": {"coordination": 3.9, "bond_A": 1.888, "bader_charge_e": 2.5}, "Ca": {"coordination": 4.0, "bond_A": 2.229, "bader_charge_e": 1.42}, "Ti": {"coordination": 4.0, "bond_A": 1.93, "bader_charge_e": 2.05}, "N": {"coordination": 3.7, "bond_A": 1.896, "bader_charge_e": -2.37}}, "mean_stress_in_the_plane_GPa": -4.0}, "r²SCAN": {"a_A": 3.152, "c_A": 5.066}, "PBEsol": {"a_A": 3.155, "c_A": 5.061}, "LDA": {"a_A": 3.131, "c_A": 5.018}, "gap_eV": {"r²SCAN+rVV10": 1.99, "r²SCAN": 1.99, "PBEsol": 1.72, "LDA": 1.71, "HSE06": 2.95}}, "layered hexagonal (held flat)": {"r²SCAN+rVV10": {"a_A": 3.148, "c_A": 4.528, "c_over_a": 1.438, "mean_u": 0.5, "least_and_most_buckling_of_a_column_A": [0.0, 0.0], "volume_per_cation_site_A3": 19.43, "by_element": {"Al": {"coordination": 3.3, "bond_A": 1.811, "bader_charge_e": 2.52}, "Ca": {"coordination": 4.4, "bond_A": 2.128, "bader_charge_e": 1.34}, "Ti": {"coordination": 4.0, "bond_A": 1.901, "bader_charge_e": 2.05}, "N": {"coordination": 3.3, "bond_A": 1.826, "bader_charge_e": -2.38}}, "mean_stress_in_the_plane_GPa": -36.9}, "r²SCAN": {"a_A": 3.152, "c_A": 4.548}, "PBEsol": {"a_A": 3.155, "c_A": 4.513}, "LDA": {"a_A": 3.131, "c_A": 4.46}, "gap_eV": {"r²SCAN+rVV10": 1.33, "r²SCAN": 1.34, "PBEsol": 1.03, "LDA": 0.99, "HSE06": 2.18}, "last_filled_and_first_empty_levels'_shifts_from_the_wurtzite_phase_eV": {"HSE06": [0.88, 0.11]}}}, "r²SCAN+rVV10_structure_of_the_wurtzite_phase": {"cell_A": [[9.444, 0.0, 0.0], [0.0, 10.905, 0.0], [0.0, 0.0, 10.117]], "fractional_positions": {"Al": "0.0005 0.9989 0.9993; 0.1653 0.2476 0.9961; 0.0014 0.1640 0.2492; 0.1598 0.4077 0.2525; 0.9979 0.9989 0.5011; 0.1634 0.2521 0.5003; 0.9974 0.1663 0.7485; 0.1614 0.4103 0.7462; 0.0049 0.5008 0.9947; 0.1601 0.7530 0.0070; 0.9987 0.6670 0.2565; 0.1615 0.9219 0.2504; 0.9965 0.5016 0.5064; 0.1569 0.7543 0.5003; 0.9987 0.6684 0.7488; 0.1592 0.9174 0.7558; 0.3312 0.9958 0.9951; 0.5007 0.2553 0.0044; 0.3317 0.1707 0.2440; 0.5027 0.4086 0.2503; 0.5000 0.2481 0.4953; 0.3328 0.1581 0.7545; 0.3284 0.4942 0.0181; 0.5010 0.7475 0.0047; 0.5053 0.9249 0.2562; 0.5068 0.7531 0.4997; 0.4995 0.9134 0.7516; 0.8324 0.2555 0.9918; 0.6671 0.1629 0.2560; 0.6706 0.9978 0.5043; 0.8348 0.2466 0.5008; 0.6656 0.1672 0.7423; 0.8369 0.4187 0.7505; 0.6673 0.5015 0.9989; 0.8400 0.7491 0.9947; 0.8351 0.9219 0.2571; 0.6740 0.5012 0.5029; 0.8374 0.7529 0.5048; 0.6751 0.6711 0.7473; 0.8405 0.9150 0.7484", "Ca": "0.3319 0.0080 0.5004; 0.5011 0.4074 0.7499; 0.3320 0.6677 0.7633; 0.6674 0.0054 0.9874", "Ti": "0.3292 0.6693 0.2329; 0.3282 0.4962 0.4821; 0.8374 0.4143 0.2471; 0.6724 0.6704 0.2502", "N": "0.9970 0.0026 0.1879; 0.1613 0.2492 0.1834; 0.9995 0.1660 0.4380; 0.1483 0.4153 0.4359; 0.9996 0.0049 0.6887; 0.1651 0.2453 0.6910; 0.9969 0.1672 0.9385; 0.1696 0.4156 0.9390; 0.0038 0.5021 0.1873; 0.1563 0.7535 0.1955; 0.9953 0.6620 0.4411; 0.1422 0.9081 0.4293; 0.0014 0.4995 0.6934; 0.1447 0.7614 0.6831; 0.0047 0.6633 0.9404; 0.1633 0.9149 0.9478; 0.3334 0.0004 0.1936; 0.5053 0.2460 0.1919; 0.3290 0.2009 0.4227; 0.5139 0.4177 0.4401; 0.3279 0.9932 0.7198; 0.4941 0.2186 0.6734; 0.3353 0.1686 0.9457; 0.4958 0.4242 0.9746; 0.3290 0.4906 0.2118; 0.5062 0.7556 0.1953; 0.3323 0.6741 0.4330; 0.5221 0.9080 0.4360; 0.3081 0.4880 0.6579; 0.5230 0.7560 0.6803; 0.3287 0.6619 0.9974; 0.4782 0.8977 0.9357; 0.6715 0.0015 0.2084; 0.8334 0.2486 0.1874; 0.6703 0.1667 0.4424; 0.8357 0.4144 0.4366; 0.6720 0.9984 0.6986; 0.8350 0.2538 0.6872; 0.6637 0.2017 0.9235; 0.8370 0.4228 0.9432; 0.6679 0.5000 0.1928; 0.8388 0.7528 0.1899; 0.6736 0.6648 0.4366; 0.8350 0.9157 0.4452; 0.6911 0.5117 0.6836; 0.8374 0.7509 0.6899; 0.6684 0.6667 0.9440; 0.8589 0.9034 0.9307"}}, "run_times": ["one phase's search with PET-MAD, and its r²SCAN+rVV10 relaxations in our DFT code, 2 runs (96 atoms): 167 to 256 s each on 8 vCPUs (AMD EPYC).", "one phase's r²SCAN+rVV10 relaxations in our DFT code as a clamped film, with starts and steps from PET-MAD (96 atoms): 104 s on 8 vCPUs (AMD EPYC).", "one route's r²SCAN+rVV10 relaxations and elastic bands in our DFT code, with starts and steps from PET-MAD (96 atoms): 721 s on 8 vCPUs (AMD EPYC 9755).", "r²SCAN+rVV10 single points in our DFT code, with a search for lower electronic states and Bader charges (96 atoms): 375 s on 8 vCPUs (AMD EPYC 9755).", "the phases, bands and saddle relaxed again in r²SCAN, in our DFT code, with steps from PET-MAD (96 atoms): 552 s on 8 vCPUs (AMD EPYC 9755).", "r²SCAN single points in our DFT code, with a search for lower electronic states (96 atoms): 175 s on 8 vCPUs (AMD EPYC 9755).", "the phases, bands and saddle relaxed again in PBEsol, in our DFT code, with steps from PET-MAD (96 atoms): 380 s on 8 vCPUs (AMD EPYC 9755).", "PBEsol single points in our DFT code, with a search for lower electronic states (96 atoms): 39 s on 8 vCPUs (AMD EPYC 9755).", "the phases, bands and saddle relaxed again in LDA, in our DFT code, with steps from PET-MAD (96 atoms): 425 s on 8 vCPUs (AMD EPYC 9755).", "LDA single points in our DFT code, with a search for lower electronic states (96 atoms): 37 s on 8 vCPUs (AMD EPYC 9755).", "HSE06 single points in our DFT code, with a search for lower electronic states (96 atoms): 53 s on one H100."]}